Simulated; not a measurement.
{"formula": "CuRhO2", "space_group": "R-3m", "property": "surface energy and band edges", "of": {"face": "(0 1 -1 5)", "termination": "half a plane of RhO2, with Cu at 1.05 Å beneath it as cut"}, "method": {"name": "r²SCAN on a slab", "program": "dft", "known_error": "In our r²SCAN tests on ten faces, ionisation energies were 0.8 eV too low on average and up to 1.7 (MgO and ZnO), and seven faces' affinities 0.4 eV off on average and up to 1.2; the surface energy is untested."}, "notes": ["The band edges are the crystal's own, and leave out the face's states in the gap.", "The cut leaves half of one plane on each side, and a face that ends in a whole plane can have very different values.", "The cut breaks 9.0 Rh–O (2.05 Å) and 4.5 Cu–O (1.83 Å) bonds per nm², for the two new faces together.", "The slab is bare and stoichiometric. A learned potential (PET-OMat) chose its cut and starting positions, from which r²SCAN relaxed it, with its middle held. A reconstruction may have been missed.", "The remaining notes are on the crystal's structure and ground state.", "r²SCAN puts Cu's and Ag's filled d levels too high, so such a compound's gap is typically 0.8 to 1.5 eV too narrow, and can close."], "values": {"surface_energy_J_per_m2": 1.6, "ionisation_energy_eV": 5.38, "electron_affinity_eV": 4.38, "gap_at_face_eV": 0.12, "filled_surface_states_above_valence_top_eV": 0.59, "empty_surface_states_below_conduction_bottom_eV": 0.29, "tensile_surface_stress_averaged_over_directions_N_per_m": 0.8, "outer_atoms_move_out_from_slab_middle_A": {"O": -0.08, "Rh": -0.09}}, "structure": {"cell": {"a": 3.085, "c": 17.024}, "sites": [["Cu", "3a", 0, 0, 0], ["Rh", "3b", 0, 0, 0.5], ["O", "6c", 0, 0, 0.1072]], "relaxed_in": "r²SCAN", "starting_structure": "a measured one from the Crystallography Open Database", "slab": {"atoms": 80, "thickness_A": 21.0, "surface_cell": {"a": 3.09, "b": 14.43, "gamma": 90.0}}}, "ground_state": {"method": "r²SCAN", "program": "dft", "energy_above_hull_meV_per_atom": 0, "magnetic_order": "none"}, "notes_on_the_results": {"notes": ["A calculation of the band edges in HSE06 failed.", "Another cut of this face gives 1.55 J/m²."]}, "run_times": {"this_property": ["The learned potential PET-OMat, first guess at the structure, which DFT may not use (4 atoms): 10 s on 4 vCPUs (AMD EPYC).", "The learned potential PET-OMat, screening and relaxations of candidate slabs, 4 runs (at most 128 atoms): from 38 s (1 face) to 3.5 min (12 faces) on 16 vCPUs, summing to 6.3 min.", "r²SCAN relaxation in a fixed cell (24 atoms, 18 k-points, cell with vacuum, 5 steps): 36 s on 4 vCPUs (Intel Xeon Platinum 8488C).", "r²SCAN relaxation in a fixed cell, 8 runs (cell with vacuum): from 22 s (32 atoms, 32 k-points, 4 steps) to 1.8 min (80 atoms, 16 k-points, 4 steps) on 16 vCPUs, summing to 9.0 min.", "r²SCAN single point, 5 runs: from 11 s (8 atoms, 140 k-points) to 31 s (24 atoms, 50 k-points, cell with vacuum) on 4 vCPUs, summing to 93 s.", "r²SCAN single point, 14 runs: from 17 s (32 atoms, 50 k-points, cell with vacuum) to 1.8 min (32 atoms, 198 k-points, cell with vacuum) on 16 vCPUs (AMD EPYC), summing to 11 min.", "r²SCAN single point with band energies, 3 runs (cell with vacuum): from 33 s (32 atoms, 50 k-points, bands at 37 k-points) to 2.1 min (80 atoms, 20 k-points, bands at 23 k-points) on 16 vCPUs (AMD EPYC), summing to 4.6 min.", "r²SCAN single point with band energies, 2 runs (4 atoms, bands at 1 k-point): 4 s (196 k-points) and 6 s (432 k-points) on 4 vCPUs (AMD EPYC).", "HSE06 single point with band energies (4 atoms, 432 k-points, bands at 4 k-points): 13 s on 16 vCPUs (AMD EPYC).", "HSE06 single point, 2 runs (cell with vacuum): 3.4 min (24 atoms, 18 k-points) and 80 min (48 atoms, 14 k-points) on 16 vCPUs (AMD EPYC).", "HSE06 single point, unfinished, 2 runs (56 atoms, 12 k-points, cell with vacuum): 5.0 h each on 16 vCPUs (AMD EPYC).", "Together these used 191 vCPU-hours.", "These runs were for 5 cuts of its faces together."]}}